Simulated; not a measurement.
{"formula": "CdZnTe2", "space_group": "P-4m2", "property": "piezoelectric response", "method": {"name": "r²SCAN+rVV10, from the Berry phases and stresses of strained cells, the Born charges and the vibrations at Γ, at 0 K, with the response to a field in r²SCAN", "program": "dft", "known_error": "In our tests of r²SCAN on three crystals like wurtzite, d₃₃ was 2 to 20% from the measured one, and a soft crystal's coefficients, or those whose electrons' and atoms' parts largely cancel, can be much further off."}, "notes": ["The coefficients are the independent ones of one domain, in Voigt's notation, with x along a and y in the plane of a and b. e is for a held strain, and d for a free crystal.", "The values leave out spin–orbit coupling.", "The remaining notes are on the crystal's structure and ground state.", "The gap in r²SCAN+rVV10 is typically 20 to 30% too narrow, by our tests.", "With spin–orbit coupling a gap in r²SCAN+rVV10 is usually too narrow, so it needn't be nearer the real one than the gap without."], "caution": "Some of these results are doubtful; see the notes after them.", "values": {"largest_longitudinal_e_C_per_m2": 0.04, "largest_longitudinal_d_pC_per_N": 0.7, "largest_shear_d_pC_per_N": 1.6, "size_of_hydrostatic_d_pC_per_N": 0.0, "largest_longitudinal_g_mV_m_per_N": 8.0, "largest_thickness_coupling_k2_percent": 0.0, "largest_shear_thickness_coupling_k2_percent": 0.1, "largest_clamped_film_e31f_C_per_m2": 0.04, "largest_harvesting_figure_GPa": 0.0, "e_C_per_m2": {"e15": -0.04, "e31": -0.02}, "d_pC_per_N": {"d15": -1.6, "d31": -0.3}, "elastic_constants_GPa": {"C11": 75.7, "C12": 25.1, "C13": 39.9, "C33": 63.9, "C44": 24.3, "C66": 11.2}}, "structure": {"cell": {"a": 4.436, "c": 6.346}, "sites": [["Cd", "1a", 0, 0, 0], ["Zn", "1c", 0.5, 0.5, 0.5], ["Te", "2g", 0, 0.5, 0.2705]], "relaxed_in": "r²SCAN+rVV10", "starting_structure": "an ordered model of a disordered alloy, made by putting other elements into a structure from the Materials Project or the Crystallography Open Database and relaxing it with the learned potential PET-OMat"}, "ground_state": {"method": "r²SCAN+rVV10", "program": "dft", "energy_above_hull_meV_per_atom": 12, "magnetic_order": "none"}, "notes_on_the_results": {"notes": ["The longitudinal e is largest in size along (x, y, z) = (0.82, 0.00, 0.58), at −0.04 C/m². Of that, +0.73 comes from the electrons with the atoms held, and −0.77 from the atoms' shifts.", "A plate's most nearly longitudinal thickness vibration has a coupling k² of under 0.1%, however the plate is cut. A shear thickness vibration's k² is up to 0.1%, with the normal along a. Its motion is along (x, y, z) = (0.00, 0.00, 1.00), with an e of 0.04 C/m² in size and a stiffness at zero field of 24.3 GPa. The static permittivity along that normal is 10.6.", "In a film that its substrate holds in the plane, the transverse coefficient e₃₁,f, which is the charge on its faces for a stretch in the plane, is up to 0.04 C/m² in size, with the film's normal along (x, y, z) = (0.80, 0.00, 0.60). The harvesting figure e₃₁,f²/ε is under 0.1 GPa.", "In size, the largest longitudinal d is 0.7 pC/N, along (x, y, z) = (0.82, 0.00, 0.58). The largest voltage coefficient g of a plate with electrodes on its faces, which is d over the free crystal's permittivity, both along its normal, is 8.0 mV m/N, along (x, y, z) = (0.81, 0.00, 0.58). The largest shear coefficient of any cut is 1.6 pC/N in size, with the field along a, and the shear in a plane that contains the field. The crystal isn't polar, so an equal pressure on all sides gives no polarisation.", "No total e here reaches 0.1 C/m², and two programs' values can differ by 0.02 C/m², so e and the figures that follow from it are rough.", "The remaining notes are on the crystal's structure and ground state.", "Another structure of this formula, one from the Materials Project in space group I-42d, lies 8 meV per atom below the crystal."]}, "run_times": {"this_property": ["r²SCAN+rVV10 finite-difference Γ-point phonons with their ground state (4 atoms, 245 k-points): 26 s on 16 vCPUs (AMD EPYC).", "r²SCAN DFPT permittivity and Born charges with their ground state (4 atoms, 245 k-points, 700-point k-mesh for the density and further k-points of its own for the field's response): 1.7 min on 4 vCPUs (Intel Xeon Platinum 8375C).", "r²SCAN+rVV10 single point with Berry-phase polarisation, 5 runs (4 atoms, 384 k-points): 21 to 59 s each on 4 vCPUs (AMD EPYC), summing to 3.4 min.", "Together these used 27 vCPU-minutes."]}}